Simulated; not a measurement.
{"material": "P6₃/mmc BN(0001) on Fm-3m Ni(111)", "what": "A dielectric film's permittivity, and the inverse capacitance of its ideal interface, calculated in r²SCAN+rVV10", "check_against_measurements": "The interface capacitance from this method failed its check against measurements, so it is only an ideal, abrupt interface's and shouldn't be taken for a real device's. On six measured capacitors it did worse than guessing, being about 60 m²/F too low for two of amorphous Al₂O₃, for which sapphire stood in, and from 7 too low to 9 too high for the others. The permittivities were far better than guessing, but also missed the bars that were set beforehand: the static one through a few crystals with soft modes, and the electronic one narrowly.", "cell": {"method": "Both lattices are from r²SCAN+rVV10 in VASP, and the electrode is strained to fit the film. This is the pair's smallest fit, whose faces needn't be those that would grow. The learned potential PET-MAD, with D3's dispersion, relaxed 32 placings and chose the endings and how the two lie. The potential has no spin, so it held the electrode rigid, with stand-ins for any Fe or Co. r²SCAN+rVV10 in our DFT code then relaxed the stack to 0.01 eV/Å, within any symmetry that it nearly had, and with the electrode's last 3 Å held where that potential left it. In DFT the electrode started as a ferromagnet. It wasn't searched for unstable modes, and nothing tests whether the two would react.", "film": {"bulk_lattice_lengths_A": [2.502, 2.502, 6.471], "atoms": 16, "thickness_between_outer_atoms_A": 22.9, "plane_at_the_interface_before_relaxing": "1 B and 1 N"}, "electrode": {"bulk_lattice_lengths_A": [3.469, 3.469, 3.469], "atoms": 5, "thickness_between_outer_atoms_A": 7.9, "plane_at_the_interface_before_relaxing": "1 Ni", "strain_in_the_plane": "+2.0% and +2.0%"}, "shortest_distance_across": "2.14 Å, from the electrode's Ni to the film's N"}, "definitions": "The permittivity is along the film's normal. For a film of thickness t, 1/C per area is t/(ε ε₀) plus this one interface's inverse capacitance, and a capacitor's other interface adds its own. t counts from where the film would begin if all its atoms had the density of its middle, and each Å by which that plane is moved into the film adds 11.29/ε m²/F. A negative value only means that the film acts thinner than t. The added oxide thickness is the same quantity in Å of SiO₂. The electrode's imperfect screening is included. A small part of that, the Fermi level's rise within its bands, was worked out from its levels outside the program. Here t counts from 0.40 Å above the electrode's highest atom. Our DFT code's own output counts t from the input's dielectric_boundary, midway between the two sides, and lacks that small part, so it prints another value.", "with_relaxed_ions": {"method": "r²SCAN+rVV10, on 12×12 k-points with 0.15 eV of Gaussian smearing. A charged sheet over the film draws in 3×10¹² electrons per cm², and the values come from a straight line through the potential's change in the film. The ions relax in its field, at 0 K, with the film free along its normal and in shear but clamped in its plane. Constant forces cancel those that the first relaxation left.", "program": "Our DFT code (PAW, 500 eV)", "known_error": "The permittivity was a median of 4% from measurements at room temperature, on 39 crystals, but four of the five measured above 30 came out 18 to 110% too high. The inverse capacitance failed its check, and in trials on about 40 stacks a thicker film, a tighter relaxation or an electrode's finer k-mesh moved it by up to 0.8 m²/F, but for one that then fell into another structure.", "moment_of_the_cell_bohr_magnetons": 3.7, "errors_from_the_lines_bend_and_any_leak_alone": {"permittivity": 0.003, "inverse_capacitance_m2_per_F": 0.04}, "static_permittivity": 3.27, "inverse_interface_capacitance_m2_per_F": -6.2, "added_oxide_thickness_A": -2.1}, "with_frozen_ions": {"method": "r²SCAN+rVV10, on 12×12 k-points with 0.15 eV of Gaussian smearing. A charged sheet over the film draws in 3×10¹² electrons per cm², and the values come from a straight line through the potential's change in the film. The ions are frozen.", "program": "Our DFT code (PAW, 500 eV)", "known_error": "The permittivity was 5% too high on average, against 36 measured crystals. This inverse capacitance wasn't compared with measurements. A k-mesh twice as fine moved it by up to 0.3 m²/F on ten electrodes. VASP repeated it within 0.5 on five of the six stacks that had a value in both codes.", "moment_of_the_cell_bohr_magnetons": 3.7, "errors_from_the_lines_bend_and_any_leak_alone": {"permittivity": 0.002, "inverse_capacitance_m2_per_F": 0.03}, "electronic_permittivity": 2.74, "inverse_interface_capacitance_m2_per_F": -5.4, "added_oxide_thickness_A": -1.9}, "bulk_crystal": {"method": "The dielectric response of the film's bulk crystal in r²SCAN+rVV10, along the film's normal, at 0 K and in a fixed cell", "program": "our DFT code", "known_error": "Against measurements, the electronic value was 5% too high on average (41 crystals). The static one was a median of 5% off (43), but up to 60% too high where a mode is soft, and over three times too high in rutile.", "pressure_at_this_lattice_GPa": -0.4, "static_permittivity": 3.34, "electronic_permittivity": 2.77}, "structure": {"about": "As relaxed above. The first 16 atoms are the film's.", "cell_in_the_plane_A": [[2.502, 0.0], [-1.251, 2.167]], "symbols": "B N B N B N B N B N B N B N B N Ni Ni Ni Ni Ni", "positions_A": "0.00 1.45 38.82; 1.26 0.73 38.82; 1.26 0.73 35.54; 0.00 1.45 35.54; 0.00 1.45 32.27; 1.26 0.73 32.27; 1.26 0.73 29.00; 0.00 1.45 29.00; 0.00 1.45 25.74; 1.26 0.73 25.74; 1.26 0.73 22.47; 0.00 1.45 22.47; 0.00 1.45 19.21; 1.26 0.73 19.21; 1.26 0.73 15.96; 0.00 1.45 16.05; 1.26 0.73 6.00; 0.00 1.45 7.96; 0.00 0.00 9.95; 1.26 0.73 11.94; 0.00 1.45 13.92"}, "run_times": ["structure search with the learned potential PET-MAD and D3 (21 atoms): 78 s on 16 vCPUs (Intel Xeon).", "r²SCAN+rVV10 relaxation of the stack in our DFT code (21 atoms): 38 s on 16 vCPUs (AMD EPYC).", "r²SCAN+rVV10 gating of the stack with frozen ions in our DFT code (21 atoms): 48 s on 16 vCPUs (AMD EPYC).", "r²SCAN+rVV10 gating of the stack with relaxed ions in our DFT code (21 atoms): 175 s on 16 vCPUs (AMD EPYC).", "r²SCAN+rVV10 dielectric response of the bulk crystal in our DFT code (4 atoms): 15 s on 16 vCPUs (AMD EPYC)."]}